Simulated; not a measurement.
{"material": "amorphous SiO₂/largely crystalline HfO₂ with an oxide layer of 75% Ge and 25% Po", "family": "dipole layers between amorphous silica and largely crystalline hafnia", "design": {"dopant": "Po", "codopant": "Ge", "share": 75}, "added_cations_1e14_per_cm2": {"Ge": 5.44, "Po": 1.81}, "method": "Learned potentials made this structure. NEP89 quenched the two films, and PET-MAD relaxed them, and then, with every mass set to 25 u, melted the middle of the stack at 5000 K, held it at 3200 K for 4.5 ps, cooled it to 1400 K in 9 ps and then to 100 K, and relaxed it. r²SCAN at 500 eV (PAW, Γ point, dipole correction) then relaxed it for up to 12 steps, towards 0.12 eV/Å. Atoms tagged 0 stayed where the potentials put them, and those tagged 2 moved as one body. The undoped stacks' and crystalline oxides' values were calculated beforehand in the DFT code, with the same PAW files. A threshold shift is the vacuum step of a blank, which is the same stack with a layer of HfO₂, less this stack's.", "check_against_measurements": "This method missed its check: for six elements, differences between mean shifts were 0.32 V off, where 0.25 was allowed and predicting no change gives 0.44. That supports a large change's direction, and not its size. The other quantities are unchecked. No measured shift was compared for Ge. No measured shift was compared for Po.", "limits": "There is no silicon channel, gate metal or fixed charge, and the layer was put at the interface by hand. The potentials have no explicit long-range electrostatics. PET-MAD's energies favour large dipoles more than r²SCAN's do, so it probably exaggerates differences between layers. The slab's free faces can set its gap. The melt's height is fixed by an assumed volume for each oxide, which the added thickness mostly repeats.", "note": "This is one small glass. Its step scatters from glass to glass by 0.6 to 1.2 V, depending on the layer, so only the mean of many is a prediction. A state's shares are as the DFT code divides it among the atoms, and another division would give other shares.", "zero_of_the_shifts": "The blank only adds HfO₂ to HfO₂, which should shift nothing, yet its vacuum step lies 0.26 ± 0.05 V from that of the stack with no layer, for an unknown cause. So the zero of these shifts is unsure by about that much, and those from the blank were mostly more negative than the measured ones.", "threshold_shift_of_all_cells_V": {"mean": -0.609, "standard_error": 0.074, "cells": 126, "mean_from_the_stack_with_no_layer": -0.348}, "r2SCAN": {"vacuum_step_hafnia_less_silica_eV": -1.365, "slab_gap_eV": 3.262, "highest_filled_state_shares": {"O": 0.95, "Si": 0.0, "Hf": 0.05, "Ge": 0.0, "Po": 0.0}, "lowest_empty_state_shares": {"O": 0.46, "Si": 0.02, "Hf": 0.02, "Ge": 0.02, "Po": 0.49}, "threshold_shift_V": 0.617, "largest_force_left_eV_per_angstrom": 0.093, "dopants": {"Ge": {"effective_coordination_number": 4.09, "oxygen_bond_angstrom": 1.773, "share_of_its_oxygens_on_Si": 0.29, "share_of_its_oxygens_on_Hf": 0.48}, "Po": {"effective_coordination_number": 3.67, "oxygen_bond_angstrom": 2.079, "share_of_its_oxygens_on_Si": 0.29, "share_of_its_oxygens_on_Hf": 0.43}}, "Si_O_Si_bridges": 41, "oxygens_on_one_Si": 14, "O_O_bonds": 0}, "structure_from_the_learned_potentials": {"cell_angstrom": [10.5, 10.5, 29.0], "elements": "O Si Si O Si Si O O O O O O O O Si Si O Si O O Si O Si O O O O O O O O O Si Si Si Si O Si O O O O O O O O O Si Si Si O O Si O Si Si Si O O Si O Si O O O O O O O O Si O O O O Hf O Hf Hf O O Hf O O Hf O O O O O O O O O Hf O O O O Hf Hf O Hf Hf Hf O O Hf O Hf O O Hf Hf Hf O Hf O Hf Hf O Hf O O O O O O O O O O O O Hf O O Hf O O Hf Hf O O Ge O Ge O O Ge Po O O O O Po O Ge Ge O O O O O O O Ge O", "tags": "001111010100100111101010100001111000001110011111100001000101111000001001212112212111211222221112121212211222212222211212111111122121111222211212111111111111111111111111", "positions_angstrom": [[3.792, 8.636, 7.608], [7.759, 6.128, 5.874], [9.616, 0.728, 9.094], [5.495, 5.224, 15.104], [10.167, 8.92, 8.621], [5.116, 9.808, 10.633], [2.529, 9.743, 5.678], [3.984, 5.268, 9.853], [0.84, 8.974, 7.482], [9.683, 7.382, 8.982], [9.82, 1.981, 8.01], [0.315, 0.647, 5.99], [7.181, 5.761, 13.337], [5.934, 2.507, 5.584], [5.158, 8.145, 8.349], [5.958, 5.656, 16.624], [4.67, 1.945, 12.246], [3.216, 0.976, 9.083], [7.184, 2.121, 15.917], [5.305, 6.587, 7.966], [3.182, 2.338, 11.79], [7.894, 6.068, 7.486], [3.409, 5.361, 11.407], [7.062, 10.428, 5.538], [6.514, 2.968, 9.684], [6.581, 5.103, 5.426], [7.075, 1.338, 7.736], [5.059, 8.904, 5.301], [7.426, 7.683, 5.466], [3.629, 10.234, 10.09], [5.468, 7.653, 14.111], [6.223, 0.37, 10.088], [7.542, 4.054, 10.224], [0.003, 4.905, 6.013], [1.467, 10.311, 6.763], [2.9, 5.617, 5.808], [6.392, 8.9, 7.606], [5.436, 4.038, 5.892], [9.166, 9.453, 17.987], [2.076, 6.378, 11.513], [9.038, 1.429, 10.43], [0.161, 3.307, 5.86], [8.515, 2.015, 5.687], [4.584, 5.768, 12.5], [9.492, 1.255, 16.897], [2.062, 1.612, 12.727], [0.232, 10.086, 9.695], [8.039, 5.447, 12.036], [6.095, 1.536, 8.981], [7.073, 1.446, 6.118], [10.377, 5.223, 7.612], [4.625, 1.343, 8.316], [3.629, 8.592, 5.972], [8.814, 4.562, 9.367], [6.535, 8.962, 5.967], [9.963, 1.967, 6.39], [4.356, 5.309, 8.231], [2.89, 3.931, 11.901], [9.2, 5.596, 5.292], [9.678, 10.17, 16.587], [2.804, 2.093, 10.185], [5.616, 6.1, 13.715], [8.924, 9.954, 8.245], [1.372, 5.433, 5.34], [4.016, 4.548, 5.22], [2.956, 5.472, 7.433], [5.168, 4.098, 7.507], [2.117, 0.875, 7.837], [6.911, 6.966, 16.692], [3.246, 7.139, 5.4], [9.157, 5.873, 8.465], [8.158, 3.766, 11.776], [4.228, 7.441, 23.78], [1.792, 6.852, 15.761], [0.73, 10.255, 23.735], [6.079, 0.183, 19.727], [7.858, 1.224, 19.329], [0.73, 3.636, 22.245], [4.23, 8.887, 22.258], [0.516, 4.334, 16.364], [5.982, 5.05, 21.763], [2.393, 4.926, 19.591], [3.85, 6.316, 19.837], [6.066, 9.577, 18.048], [4.229, 3.635, 22.247], [9.464, 3.448, 18.175], [3.324, 0.638, 17.768], [5.981, 10.3, 21.773], [0.729, 5.001, 23.72], [7.727, 10.255, 23.734], [7.732, 5.002, 23.72], [2.48, 5.049, 21.764], [7.611, 4.107, 20.056], [9.495, 6.699, 15.276], [2.398, 10.204, 19.548], [7.727, 2.197, 23.776], [8.826, 6.566, 18.931], [7.727, 7.442, 23.778], [4.475, 1.739, 15.385], [5.978, 6.297, 23.35], [7.714, 7.951, 18.281], [4.227, 2.195, 23.778], [0.73, 8.889, 22.26], [0.717, 2.548, 17.254], [7.677, 2.586, 17.726], [2.48, 2.521, 21.962], [9.48, 7.774, 21.968], [7.729, 8.888, 22.259], [9.478, 10.301, 21.778], [5.885, 5.143, 19.577], [5.978, 7.774, 21.967], [2.478, 10.302, 21.775], [9.478, 6.296, 23.35], [9.478, 1.054, 23.359], [2.479, 6.297, 23.35], [2.493, 8.579, 18.304], [9.68, 4.921, 19.561], [0.729, 2.197, 23.774], [9.608, 0.024, 19.691], [5.978, 1.05, 23.357], [7.803, 0.968, 13.036], [2.294, 8.662, 16.209], [5.617, 1.758, 18.155], [2.571, 3.242, 18.193], [0.785, 3.753, 20.243], [0.658, 9.269, 20.202], [1.424, 1.873, 15.569], [9.478, 2.522, 21.964], [4.233, 10.253, 23.732], [6.235, 7.098, 19.36], [4.23, 5.001, 23.72], [4.325, 9.148, 20.102], [0.782, 1.028, 18.992], [4.05, 1.113, 20.102], [4.411, 7.791, 18.542], [9.48, 5.049, 21.762], [5.977, 2.522, 21.964], [7.728, 3.636, 22.245], [2.48, 7.775, 21.968], [4.387, 3.724, 19.903], [4.909, 0.15, 16.549], [2.479, 1.052, 23.358], [7.734, 9.258, 20.125], [0.729, 7.441, 23.779], [3.946, 2.236, 18.749], [4.66, 5.913, 17.56], [9.304, 8.163, 14.269], [5.369, 9.57, 12.188], [5.291, 8.35, 9.924], [6.331, 9.061, 13.54], [9.518, 1.718, 12.479], [0.016, 0.304, 13.674], [0.892, 5.872, 18.909], [0.288, 8.018, 13.261], [7.946, 8.439, 13.165], [6.02, 2.023, 14.095], [9.501, 6.095, 11.854], [0.63, 6.428, 12.534], [1.67, 0.776, 14.237], [6.057, 10.375, 14.694], [7.011, 5.544, 10.739], [8.828, 9.4, 15.44], [4.291, 8.719, 16.534], [0.704, 9.783, 16.424], [0.808, 5.177, 13.735], [2.725, 9.968, 14.682], [0.511, 5.734, 15.398], [6.633, 4.448, 17.588]]}, "structure_after_r2SCAN": {"cell_angstrom": [10.5, 10.5, 29.0], "elements": "O Si Si O Si Si O O O O O O O O Si Si O Si O O Si O Si O O O O O O O O O Si Si Si Si O Si O O O O O O O O O Si Si Si O O Si O Si Si Si O O Si O Si O O O O O O O O Si O O O O Hf O Hf Hf O O Hf O O Hf O O O O O O O O O Hf O O O O Hf Hf O Hf Hf Hf O O Hf O Hf O O Hf Hf Hf O Hf O Hf Hf O Hf O O O O O O O O O O O O Hf O O Hf O O Hf Hf O O Ge O Ge O O Ge Po O O O O Po O Ge Ge O O O O O O O Ge O", "tags": "001111010100100111101010100001111000001110011111100001000101111000001001212112212111211222221112121212211222212222211212111111122121111222211212111111111111111111111111", "positions_angstrom": [[3.792, 8.636, 7.608], [7.759, 6.128, 5.874], [9.566, 0.724, 9.073], [4.95, 5.346, 14.835], [10.154, 8.929, 8.607], [4.995, 9.87, 10.578], [2.529, 9.743, 5.678], [3.844, 5.294, 9.797], [0.84, 8.974, 7.482], [9.683, 7.389, 8.968], [9.82, 1.981, 8.01], [0.315, 0.647, 5.99], [6.738, 5.901, 13.121], [5.934, 2.507, 5.584], [5.158, 8.145, 8.349], [5.302, 5.826, 16.357], [4.466, 2.32, 12.09], [3.185, 1.046, 9.044], [6.716, 2.583, 15.718], [5.305, 6.587, 7.966], [2.948, 2.523, 11.644], [7.894, 6.068, 7.486], [3.052, 5.477, 11.224], [7.062, 10.428, 5.538], [6.481, 2.971, 9.638], [6.581, 5.103, 5.426], [7.075, 1.338, 7.736], [5.059, 8.904, 5.301], [7.426, 7.683, 5.466], [3.526, 10.301, 10.04], [5.126, 7.814, 13.927], [6.177, 0.374, 10.083], [7.444, 4.115, 10.144], [0.003, 4.905, 6.013], [1.467, 10.311, 6.763], [2.9, 5.617, 5.808], [6.392, 8.9, 7.606], [5.436, 4.038, 5.892], [8.522, 9.581, 17.608], [1.703, 6.485, 11.222], [8.925, 1.438, 10.381], [0.161, 3.307, 5.86], [8.515, 2.015, 5.687], [4.14, 5.988, 12.325], [8.974, 1.323, 16.431], [1.89, 1.679, 12.549], [0.175, 10.101, 9.696], [7.682, 5.618, 11.881], [6.086, 1.533, 8.969], [7.073, 1.446, 6.118], [10.377, 5.223, 7.612], [4.625, 1.343, 8.316], [3.629, 8.592, 5.972], [8.792, 4.58, 9.381], [6.535, 8.962, 5.967], [9.963, 1.967, 6.39], [4.356, 5.309, 8.231], [2.473, 4.074, 11.731], [9.2, 5.596, 5.292], [9.112, 10.242, 16.214], [2.684, 2.204, 10.046], [5.194, 6.268, 13.508], [8.91, 9.951, 8.194], [1.372, 5.433, 5.34], [4.016, 4.548, 5.22], [2.956, 5.472, 7.433], [5.168, 4.098, 7.507], [2.117, 0.875, 7.837], [6.256, 7.128, 16.407], [3.246, 7.139, 5.4], [9.157, 5.873, 8.465], [7.948, 3.944, 11.742], [3.508, 7.553, 23.426], [1.237, 6.749, 15.536], [0.011, 10.367, 23.381], [5.351, 0.324, 19.373], [7.179, 1.326, 19.027], [0.01, 3.747, 21.891], [3.511, 8.999, 21.904], [-0.315, 4.326, 15.948], [5.263, 5.162, 21.41], [1.701, 5.034, 19.242], [3.179, 6.418, 19.531], [5.285, 9.699, 17.713], [3.51, 3.746, 21.894], [8.817, 3.526, 17.909], [2.672, 0.74, 17.455], [5.262, 10.412, 21.42], [0.01, 5.112, 23.366], [7.008, 10.366, 23.381], [7.012, 5.113, 23.366], [1.761, 5.161, 21.41], [6.892, 4.172, 19.672], [8.973, 6.774, 14.872], [1.703, 10.312, 19.228], [7.008, 2.309, 23.422], [8.166, 6.721, 18.632], [7.008, 7.553, 23.425], [4.022, 1.857, 15.076], [5.259, 6.408, 22.996], [7.053, 8.099, 17.992], [3.508, 2.307, 23.424], [0.01, 9.0, 21.907], [0.035, 2.62, 16.928], [6.95, 2.869, 17.622], [1.761, 2.632, 21.609], [8.76, 7.886, 21.615], [7.01, 9.0, 21.905], [8.759, 10.412, 21.425], [5.125, 5.3, 19.274], [5.259, 7.886, 21.613], [1.76, 10.413, 21.422], [8.759, 6.407, 22.996], [8.758, 1.165, 23.005], [1.76, 6.408, 22.996], [1.795, 8.648, 17.987], [9.012, 5.054, 19.225], [0.01, 2.309, 23.421], [8.911, 0.143, 19.348], [5.26, 1.161, 23.003], [7.589, 1.128, 12.954], [1.644, 8.582, 15.97], [4.953, 1.969, 17.92], [1.884, 3.348, 17.851], [0.1, 3.882, 19.893], [-0.046, 9.381, 19.844], [0.972, 2.024, 15.295], [8.759, 2.634, 21.611], [3.514, 10.365, 23.378], [5.557, 7.229, 19.042], [3.511, 5.112, 23.367], [3.598, 9.276, 19.771], [0.095, 1.132, 18.647], [3.324, 1.239, 19.79], [3.755, 7.915, 18.238], [8.761, 5.161, 21.409], [5.258, 2.633, 21.61], [7.009, 3.748, 21.892], [1.761, 7.887, 21.614], [3.65, 3.844, 19.582], [4.078, 0.119, 16.102], [1.76, 1.163, 23.004], [7.036, 9.38, 19.756], [0.01, 7.553, 23.425], [3.257, 2.35, 18.419], [3.967, 6.029, 17.253], [8.925, 8.259, 13.907], [5.047, 9.814, 12.164], [5.226, 8.394, 9.93], [6.057, 9.201, 13.434], [9.291, 1.834, 12.393], [-0.189, 0.33, 13.375], [0.207, 5.957, 18.498], [0.013, 8.128, 13.065], [7.575, 8.554, 12.794], [5.69, 2.122, 13.978], [9.083, 6.388, 11.674], [0.271, 6.55, 12.259], [1.382, 0.913, 14.048], [5.731, 10.466, 14.632], [6.778, 5.587, 10.497], [8.307, 9.467, 15.037], [3.626, 8.608, 16.226], [0.123, 9.789, 16.016], [0.345, 5.23, 13.392], [2.437, 10.15, 14.696], [-0.078, 5.732, 15.047], [5.958, 4.672, 17.355]]}, "run_times": ["melt and quench of 2 cells with the learned potential PET-MAD, 64 runs (168 atoms): 3,401 to 5,595 s each on 4 vCPUs (AMD EPYC, Intel Xeon).", "r²SCAN relaxation, 128 runs (168 atoms): 415 to 2,333 s each on 16 vCPUs (AMD EPYC, Intel Xeon).", "HSE06 single point, 4 runs (168 atoms): 967 to 1,011 s each on 16 vCPUs (AMD EPYC)."]}